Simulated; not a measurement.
{"formula": "VMn2Ni9", "space_group": "P4/mmm", "property": "altermagnetism and spin splitting", "method": {"name": "r²SCAN", "program": "dft", "known_error": "Its classing of a given order agreed with a second analysis for all 137 antiferromagnets in our tests, so it is as sure as the calculated order and structure."}, "notes": ["The remaining notes are on the crystal's structure and ground state.", "r²SCAN can give a metal moments that are too large, or that the real one lacks, and can choose the wrong order."], "caution": "The crystal's structure or ground state is in some doubt; see the notes after the results.", "values": {"is_altermagnet": false, "largest_spin_moment_within_a_sphere_μB": 3.64}, "structure": {"cell": {"a": 3.537, "c": 10.643}, "sites": [["V", "1a", 0, 0, 0], ["Mn", "2g", 0, 0, 0.3345], ["Ni", "1c", 0.5, 0.5, 0], ["Ni", "2e", 0, 0.5, 0.5], ["Ni", "2h", 0.5, 0.5, 0.3302], ["Ni", "4i", 0, 0.5, 0.1616]], "relaxed_in": "r²SCAN", "starting_structure": "a calculated one from the Alexandria database"}, "ground_state": {"method": "r²SCAN", "program": "dft", "energy_above_hull_meV_per_atom": 9, "magnetic_order": "antiferromagnetic", "kind_of_order_is_decided_in_this_method": false}, "notes_on_the_results": {"notes": ["In the calculated order, spins are parallel out to 6.63 Å, and opposed in all of the Ni3–Ni3 pairs at 7.03 Å and in none of the Mn–Mn pairs at 7.07 Å. That leaves out the Ni atoms with smaller moments. An element's sites are numbered as they come in the structure. The real crystal's pattern can be another.", "It isn't an altermagnet, since a translation takes one spin's atoms to the other's, which makes the two spins' bands the same at every k-point. None of the orders that were searched is one.", "The remaining notes are on the crystal's structure and ground state.", "The magnetic order is undecided, since the lowest states are too close to rank with confidence."]}}